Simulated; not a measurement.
{"defect": "interstitial H", "place": "0.3 Å into the amorphous Al₂O₃ from interface 2, the lower (110) face of In₀.₅Ga₀.₅As under Al₂O₃", "stack": "Al₂O₃ on In₀.₅Ga₀.₅As(110)", "series": ["interstitial H in a stack of Al₂O₃ on In₀.₅Ga₀.₅As(110), by its depth at interface 2, the lower (110) face of In₀.₅Ga₀.₅As under Al₂O₃"], "model": "The clean cell has 262 atoms and is 11.8 × 12.5 Å in the plane. It repeats 18 Å of In₀.₅Ga₀.₅As and 12 Å of amorphous Al₂O₃, with no vacuum. The cell is a periodic stack of 18 Å of In₀.₅Ga₀.₅As(110), at its own r²SCAN lattice in the plane, and 12 Å of amorphous Al₂O₃, of about 3.2 g/cm³. The alloy is ordered, with In and Ga in alternate (110) planes, and Ga in the outer ones. The channel's two faces have 8 Ga–O, 4 As–Al, 2 Ga–H and 2 As–H bonds. The film has just enough oxygen to close every shell. The learned potentials NEP89 and PET-MAD melted the film and cooled it over about 110 ps, with restraints that kept the faces' chosen bonds, the layers and a small dipole, and kept it from crystallising. It was chosen from several such quenches for a clean gap and a weak field in the channel, in r²SCAN. r²SCAN made and undid 12 defects in it, to let it settle, and relaxed its atoms and its period. A real interface has many local structures, and this is only one model. Its faces' As was allowed to bond to the film's metal but not to O, which sets a large dipole. Six As and two Ga atoms there are threefold. In HSE06 the film's bands, and probably its defects' levels with them, lie 1.5 eV lower against the channel than on a cation-terminated (001) face, and the barrier for electrons is 1.2 eV in place of 2.8. Measured barriers are nearer the latter.", "method": "Plane-wave PAW DFT in our DFT code, with waves that fade out about a cutoff of 510 eV and end at 561, the one k-point (¼, ¼, ¼) and 0.01 eV of Gaussian smearing. The meta-GGA r²SCAN and the screened hybrid HSE06 each relaxed all the atoms, at a fixed lattice. The learned potential PET-MAD, which knows no charge, relaxed 74 starts near this site and proposed 22 forms. Rough neutral single points, and then the relaxed states' orbitals, suggested which charges could be stable with the Fermi level between about -1.6 and 2.1 eV on HSE06's scale below. No charge past ±4 was tried, nor past ±2 in a cell that differs from the clean one only by an O atom or an added H. r²SCAN relaxed the likeliest forms, and some that were built by rule, with the charge +1, 0 or −1. In each charge that it held, it also relaxed any new form among the lowest two that another learned potential found from those forms and 32 or more distortions. That search had two rounds, whose starts and forms are counted together, repeats included. The second had more and other distortions, and handed up to twice as many forms to r²SCAN. HSE06 relaxed the lowest of them and further starts, with the charge +1 or −1. Each charge's lowest state was then solved again, in every functional, with a free spin and a search for lower electronic states. A charge counts only if it stays at the defect. Its periodic images are removed by this study's own solution of Komsa and Pasquarello's model, with a Gaussian charge and a fitted dipole between layers of calculated permittivity, lined up at the far atoms. As a check, HSE06 relaxed each state again in a cell of twice the area, without that search. A layer's band edges are calculated apart, in the same functional on a k-mesh, and lined up by the potential at its inner atoms. They are the bulk material's, and lack a thin layer's confinement, though a monolayer's are those of the lone sheet. A crystal's have r²SCAN's shift from spin–orbit coupling, which nothing else has, and a glass's lie in the tails of its bands. No energy has vibrations or temperature.", "known_errors": "Against 10 measured levels of dangling bonds at Si and SiC under SiO₂, HSE06 was 0.58 eV off on average (28% of the gap). That failed our check, as it did no better between like cases than predicting no change. On Si its +1/0 levels were on average 0.31 eV too low (28%), and its 0/−1 levels 0.13 eV too high (12%). On SiC those of a C adatom over a second-layer C, which may not be the measured centre, were 2.01 eV too high (62%). Against 46 measured levels of main-group defects in bulk crystals, placed in the middle of such stacks' channels, HSE06 gave a value for 43, and was 0.13 eV off on average (7% of the gap). That missed our marks, but beat predicting no change between like cases. Against 24 measured levels of transition metals placed likewise, HSE06 was 0.18 eV off on average (13% of the gap). That passed our check. Against 9 measured levels in insulators, which are less surely assigned, HSE06 gave a value for 7, and was 0.54 eV off on average (8% of the insulator's calculated gap), mostly too low. That missed our marks, but beat predicting no change between like cases. Against 36 measured valence offsets at insulators, HSE06 was 0.73 eV off on average (36% of their size), mostly too low. That missed our marks, but beat predicting no change between like cases. HSE06's isotropic hyperfine couplings were a median of 22% from 9 measured ones. That missed our marks, but beat predicting no change between like cases. This stack's HSE06 barrier for holes from In₀.₅Ga₀.₅As into amorphous Al₂O₃, as a mean over its interfaces, is 1.04 eV (39%) over one laboratory's measurement. This stack's HSE06 barrier for electrons from the valence edge of In₀.₅Ga₀.₅As into amorphous Al₂O₃, as a mean over its interfaces, is 1.63 eV (48%) under the median of 2 laboratories' measurements. A 4×4 k-mesh moved r²SCAN's formation energies of seven defects by up to 0.03 eV (about 1%) in a stack on Si that is 12 Å wide, and a Si vacancy's by 0.18 eV (about 5%) in one of 11 Å. The search for forms had one round unless the method says two, and it can miss a lower one, above all in a glass. After one round, a harder search put some charge over 0.1 eV lower in r²SCAN in 18 of 70 random defects, by 0.55 eV on average (19% of those formation energies) and up to 1.3. After two, a third round did so in 8 of 50 others, by 0.47 eV on average (23% of those formation energies) and up to 1.0. A state with fewer than two unpaired electrons had our DFT code's light search for lower electronic states, and its standard one lowered none of 180 such states. In 139 defects, VASP's r²SCAN levels on the same structures differed by 0.02 eV on average (0.8% of the first layer's HSE06 gap).", "notes": ["In HSE06's charge −1 the stack has rebonded well beyond the defect, and an atom over 5 Å away has moved by over 1 Å. Its energy and levels include that rearrangement.", "The defect may have further levels in its own layer's wider gap, since a charge whose orbital lies in the bands of In₀.₅Ga₀.₅As can't be kept on it here.", "At a level outside the gap of In₀.₅Ga₀.₅As, one of the two charges would in time give its carrier to those bands. It stays at the defect here, since this thin cell's gap is wider or its own atoms hold it."], "conventions": "Edges, levels and orbitals count from each functional's own valence edge of In₀.₅Ga₀.₅As, where that layer comes nearest to the defect. A formation energy has the Fermi level there, and exchanges atoms with H₂ molecules. Atoms keep their numbers in the clean stack. The near atoms' places count from the defect's centre, with z across the layers. Each is at its periodic image nearest that, so a bond may cross the cell's edge. An IAO charge is an atom's charge in our DFT code's intrinsic atomic orbitals. A distortion includes any shift of whole layers against each other, which so small a cell can exaggerate.", "band_edges_eV": {"HSE06": {"In₀.₅Ga₀.₅As": {"valence": 0.0, "conduction": 0.52}, "amorphous Al₂O₃": {"valence": -3.29, "conduction": 2.15}}, "HISS": {"In₀.₅Ga₀.₅As": {"valence": 0.0, "conduction": 0.84}, "amorphous Al₂O₃": {"valence": -3.84, "conduction": 2.67}}, "TASK": {"In₀.₅Ga₀.₅As": {"valence": 0.0, "conduction": 0.83}, "amorphous Al₂O₃": {"valence": -2.87, "conduction": 3.25}}, "r²SCAN": {"In₀.₅Ga₀.₅As": {"valence": 0.0, "conduction": 0.19}, "amorphous Al₂O₃": {"valence": -2.64, "conduction": 1.73}}, "G₀W₀ from HSE06, in the bulk crystal, on HSE06's scale, with no like correction to the defect's levels": {"known_error": "G₀W₀'s edges aren't shown to be better than the hybrids'. It has no vertex terms or vibrations, its gap of Si is 1.41 eV, or 26% over the 1.12 measured at room temperature, and a start from r²SCAN made seven crystals' gaps 6 to 15% narrower.", "In₀.₅Ga₀.₅As": {"valence": -0.53, "conduction": 0.14}}}, "lowest held charges as the Fermi level rises through the gap of In₀.₅Ga₀.₅As": {"HSE06": ["+1"], "HISS": ["+1", "−1"], "TASK": ["+1", "−1"], "r²SCAN": ["+1"]}, "charge_transition_levels": [{"charges": "+1/−1", "eV": {"HSE06": 0.62, "HISS": 0.74, "TASK": 0.81, "r²SCAN": 0.42}, "against In₀.₅Ga₀.₅As": {"over the conduction edge": ["HSE06", "r²SCAN"], "in the gap": ["HISS", "TASK"]}, "in_HSE06": {"both_charges_can_be_the_lowest": true, "mass_weighted_distortion_angstrom_root_u": 21.1, "that without the shift of the whole In₀.₅Ga₀.₅As against the rest": 15.1, "note": "The two charges differ in their bonds, so the distortion and any relaxation energy include that rebonding, which may have a barrier.", "from the edges of In₀.₅Ga₀.₅As, eV": {"over_valence": 0.62, "under_conduction": -0.1}, "from the edges of amorphous Al₂O₃, eV": {"over_valence": 3.91, "under_conduction": 1.53}, "eV in a cell of twice the area": 0.64}}], "charge_states": [{"charge": "+1", "formation_energy_eV": {"HSE06": -0.45, "HISS": -0.68, "r²SCAN": -0.2}, "in_HSE06": {"net_spin_moment_mu_B": 0, "atoms": [{"atom": "H263", "bonds_angstrom": {"As6": 1.512}, "iao_charge": -0.01}], "new_bonds_angstrom": {"As6–H263": 1.51}, "largest_move_of_a_host_atom_angstrom": {"within 5 Å": 0.51, "beyond": 0.09}, "included_correction_for_periodic_images_eV": 0.06, "near_atoms_angstrom": {"H263": [0.0, 0.0, 0.0], "As6": [0.91, -0.17, 1.19], "O139": [-1.16, 0.22, -2.22], "O233": [1.41, -1.07, -2.38], "Al179": [-2.7, 0.2, -1.25], "Al177": [-0.31, -1.24, -2.72], "Ga4": [1.85, 2.1, 1.49], "O122": [-2.8, -1.44, -0.5], "O121": [-2.74, 1.76, -0.37], "Al257": [2.27, 0.52, -2.36], "In15": [-0.81, -0.16, 3.22], "O220": [-0.73, -2.78, -1.89], "Ga5": [2.24, -2.42, 1.09], "O223": [1.03, 1.66, -3.01], "Al226": [-0.83, 1.9, -3.06], "O117": [3.25, 1.51, -1.35], "H118": [3.22, -2.22, -0.11]}}, "change of HSE06's formation energy in a cell of twice the area, eV": -0.01, "higher_forms_without_the_electronic_search": {"r²SCAN": [{"eV_higher": 1.03, "net_spin_moment_mu_B": 0, "new_bonds_angstrom": {"H110–Al204": 1.91, "O122–H263": 1.01}, "broken_bonds_angstrom": {"Ga11–O122": 2.95}}, {"eV_higher": 1.18, "net_spin_moment_mu_B": 0, "new_bonds_angstrom": {"H110–Al204": 1.91, "O122–H263": 1.01}, "broken_bonds_angstrom": {"Ga11–O122": 3.05}}]}}, {"charge": "−1", "formation_energy_eV": {"HSE06": 0.79, "HISS": 0.81, "r²SCAN": 0.64}, "in_HSE06": {"net_spin_moment_mu_B": 0, "atoms": [{"atom": "H263", "bonds_angstrom": {"Al186": 1.673, "Ga11": 1.704}, "bond_angles_degrees": [139.9], "iao_charge": -0.2}, {"atom": "Ga11", "bonds_angstrom": {"H263": 1.704, "As23": 2.437, "As12": 2.466, "As7": 2.486}, "bond_angles_degrees": [91.5, 95.8, 113.1, 113.1, 113.4, 123.6], "iao_charge": 0.18, "iao_charge_in_the_clean_stack": 0.31}, {"atom": "O122", "bonds_angstrom": {"Al179": 1.716, "Al186": 1.751, "Al177": 1.948}, "bond_angles_degrees": [95.6, 95.7, 158.0], "iao_charge": -0.92, "iao_charge_in_the_clean_stack": -0.86}, {"atom": "O150", "bonds_angstrom": {"Al143": 1.767, "Al127": 1.834, "Al123": 2.085}, "bond_angles_degrees": [89.8, 117.8, 142.5], "iao_charge": -0.91, "iao_charge_in_the_clean_stack": -0.89}, {"atom": "Al167", "bonds_angstrom": {"O151": 1.71, "O130": 1.765, "O159": 1.812, "O214": 1.819}, "bond_angles_degrees": [91.0, 104.5, 105.5, 105.9, 109.6, 137.8], "iao_charge": 1.35, "iao_charge_in_the_clean_stack": 1.34}, {"atom": "O151", "bonds_angstrom": {"Al167": 1.71, "Al253": 1.742}, "bond_angles_degrees": [135.5], "iao_charge": -0.92, "iao_charge_in_the_clean_stack": -0.92}, {"atom": "Al156", "bonds_angstrom": {"O213": 1.769, "O130": 1.791, "O181": 1.801, "O119": 1.861, "O236": 2.162}, "iao_charge": 1.33, "iao_charge_in_the_clean_stack": 1.33}], "new_bonds_angstrom": {"Ga11–H263": 1.7, "H110–Al204": 1.89, "O122–Al177": 1.95, "Al123–O150": 2.08, "O140–Al152": 2.18, "Al156–O236": 2.16, "Al186–H263": 1.67}, "broken_bonds_angstrom": {"Ga11–O122": 3.48, "O150–Al167": 2.54, "O151–Al156": 2.89}, "largest_move_of_a_host_atom_angstrom": {"within 5 Å": 1.12, "beyond": 1.08}, "included_correction_for_periodic_images_eV": 0.06, "near_atoms_angstrom": {"As6": [0.69, -0.37, 0.83], "O139": [-0.95, 0.64, -2.39], "Al177": [-0.52, -1.11, -2.38], "O122": [-2.16, -1.11, -1.34], "O233": [1.28, -0.93, -2.35], "Ga4": [1.78, 1.7, 1.49], "Al179": [-2.52, 0.55, -1.58], "In15": [-0.71, -0.38, 3.03], "Al257": [2.17, 0.66, -2.35], "O121": [-2.75, 1.93, -0.52], "Ga5": [2.14, -2.43, 1.12], "O220": [-0.67, -2.89, -1.86], "O223": [1.13, 1.89, -3.13], "O117": [3.22, 1.66, -1.4], "Al226": [-0.71, 2.2, -3.13], "H263": [-2.68, -2.92, 0.25], "Al186": [-2.4, -2.84, -1.39], "H118": [3.2, -2.41, -0.04], "As23": [-2.33, -2.44, 3.31], "Ga11": [-3.85, -2.44, 1.4], "As12": [-5.16, -0.48, 0.7], "O236": [-3.38, -2.62, -3.09], "O181": [-2.92, -4.57, -1.66], "Al253": [-2.29, -6.2, -1.73], "Al156": [-4.37, -4.5, -2.72], "O151": [-3.03, 5.42, -3.06], "As7": [-5.07, -4.59, 1.14], "O213": [-5.74, -3.52, -2.19], "Al143": [-5.44, 4.88, -2.26], "O130": [-4.39, -5.07, -4.42], "O119": [-5.23, -5.89, -1.84], "Al127": [4.37, 5.11, -4.55], "Al167": [-3.54, 5.86, -4.64], "O150": [-5.76, 4.8, -3.99], "O159": [-2.02, 6.13, -5.58], "Al123": [-5.42, 3.64, -5.69], "O214": [-4.32, 5.05, -6.07]}}, "change of HSE06's formation energy in a cell of twice the area, eV": 0.04, "higher_forms_without_the_electronic_search": {"HSE06": [{"eV_higher": 0.13, "net_spin_moment_mu_B": 0, "new_bonds_angstrom": {"Ga11–H263": 1.69, "H110–Al204": 1.9, "Al186–H263": 1.76}, "broken_bonds_angstrom": {"Ga11–O122": 2.72}}], "r²SCAN": [{"eV_higher": 0.08, "net_spin_moment_mu_B": 0, "new_bonds_angstrom": {"Ga11–H263": 1.69, "H110–Al204": 1.91, "Al186–H263": 1.75}, "broken_bonds_angstrom": {"Ga11–O122": 2.7}}, {"eV_higher": 0.16, "net_spin_moment_mu_B": 0, "new_bonds_angstrom": {"Ga11–H263": 1.7, "Al186–H263": 1.75}, "broken_bonds_angstrom": {"Ga11–O122": 2.62}}, {"eV_higher": 0.63, "net_spin_moment_mu_B": 0, "new_bonds_angstrom": {"Ga10–H263": 1.65}, "broken_bonds_angstrom": {"Ga8–O170": 2.81, "As9–Ga10": 3.68}}, {"eV_higher": 1.16, "net_spin_moment_mu_B": 0, "new_bonds_angstrom": {"As1–Al218": 2.77, "As1–H263": 1.51, "Ga2–In18": 2.72}, "broken_bonds_angstrom": {"As1–In18": 3.63}}]}}], "charges_tried_and_not_held": {"r²SCAN": {"0": "the charge or a change of bonds went elsewhere in the stack"}}, "agreement_of_the_functionals": {"formation_energies_of_one_sign": "2 of 2"}, "run_times": ["r²SCAN relaxation in our DFT code, 17 runs (262 to 263 atoms): 150 to 1,663 s each on 16 vCPUs (AMD EPYC, AMD EPYC 9755, Intel Xeon).", "search of the defect's forms with the learned potential PET-MAD, 2 runs (263 atoms): 429 to 478 s each on 16 vCPUs (AMD EPYC).", "r²SCAN single point with a search for lower states in our DFT code, 2 runs (262 to 263 atoms): 126 to 145 s each on 32 vCPUs (AMD EPYC).", "r²SCAN rough single points on the proposed forms in our DFT code, 3 runs (263 atoms): 190 to 504 s each on 16 vCPUs (AMD EPYC, Intel Xeon).", "r²SCAN relaxation in our DFT code, 3 runs (263 atoms): 448 to 1,024 s each on 32 vCPUs (AMD EPYC, Intel Xeon).", "r²SCAN relaxation in our DFT code, 4 runs (262 to 263 atoms): 16 to 59 s each on one H100.", "relaxations with a learned potential, and not DFT, 4 runs (263 atoms): 4 to 13 s each on one shared H100.", "r²SCAN single point with a search for lower states in our DFT code (263 atoms): 15 s on one H100.", "HSE06 relaxation in our DFT code, 2 runs (262 to 524 atoms): 30 to 64 s each on one H200.", "HSE06 single point with a search for lower states in our DFT code (262 atoms): 59 s on one H200.", "HSE06 relaxation in our DFT code (263 atoms): 328 s on 32 vCPUs (AMD EPYC).", "HSE06 relaxation in our DFT code, 4 runs (263 to 525 atoms): 23 to 89 s each on one H100.", "HSE06 single point with a search for lower states in our DFT code, 2 runs (263 atoms): 56 to 58 s each on one H100.", "HISS single point with a search for lower states in our DFT code, 3 runs (262 to 263 atoms): 70 to 85 s each on one H100.", "TASK single point with a search for lower states in our DFT code, 2 runs (263 atoms): 16 s each on one H100.", "TASK single point with a search for lower states in our DFT code (262 atoms): 118 s on 32 vCPUs (AMD EPYC)."]}